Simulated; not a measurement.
{"series": "Loss of NMe2 from Zr(NMe2)ₙ(NH2)₄₋ₙ as a radical, in the gas", "what_changes": "the number of NMe2 ligands, n", "about": "These values are gathered from the members' own records, and the series may have further members that aren't given here. A pair of members is compared in the methods that have both. The methods disagree on it if two put it in opposite orders, each by more than any stated margin, and it's otherwise too close to tell if one is within that margin. Signs are counted likewise. A percentage is null where the mean size is within the margin. Agreement between methods doesn't show that they're right.", "quantities": [{"quantity": "the reaction's enthalpy at 298 K, in kJ/mol", "methods_and_checks": ["Single points, in Gaussian bases, on PBE0-D3(BJ) structures, with shared vibrational and spin–orbit terms. CCSD(T) is in a triple-zeta basis, with MP2's correction to quadruple zeta. A member may never have been made. The check that follows covers only the members that are marked as within it. On 30 measured transition metals' bond enthalpies (nearly all to F, Cl or methyl, and none of them to Zr or Hf), ωB97M-V is off by a mean of 18 kJ/mol (4.8%), and passes the marks that were set beforehand."], "members": [{"member": "Zr(NH2)3(NMe2)", "ωB97M-V": 361.7, "PBE0-D3(BJ)": 346.1, "r²SCAN-D4": 336.6, "ωB97M(2)": 366.6, "CCSD(T)": 368.1}, {"member": "Zr(NH2)2(NMe2)2", "ωB97M-V": 362.6, "PBE0-D3(BJ)": 345.8, "r²SCAN-D4": 335.8, "ωB97M(2)": 366.7, "CCSD(T)": 367.6}, {"member": "Zr(NH2)(NMe2)3", "ωB97M-V": 363.0, "PBE0-D3(BJ)": 345.4, "r²SCAN-D4": 335.0, "ωB97M(2)": 366.3, "CCSD(T)": 366.2}, {"member": "Zr(NMe2)4", "ωB97M-V": 367.7, "PBE0-D3(BJ)": 350.6, "r²SCAN-D4": 339.1, "ωB97M(2)": 370.3, "CCSD(T)": 369.7}], "agreement": {"margin": 4.0, "all methods": {"on_each_member's_sign": {"agree": 4, "disagree": 0}, "on_each_pair's_order": {"agree": 0, "disagree": 0, "too_close_to_tell": 6}}, "PBE0-D3(BJ) against ωB97M-V": {"on_each_member's_sign": {"agree": 4, "disagree": 0}, "on_each_pair's_order": {"agree": 3, "disagree": 0, "too_close_to_tell": 3}, "mean_difference": -16.8, "mean_absolute_difference_as_percent_of_the_mean_size": 4.6, "mean_absolute_difference_in_changes_between_members_as_percent_of_their_mean_size": null}, "r²SCAN-D4 against ωB97M-V": {"on_each_member's_sign": {"agree": 4, "disagree": 0}, "on_each_pair's_order": {"agree": 1, "disagree": 0, "too_close_to_tell": 5}, "mean_difference": -27.1, "mean_absolute_difference_as_percent_of_the_mean_size": 7.5, "mean_absolute_difference_in_changes_between_members_as_percent_of_their_mean_size": null}, "ωB97M(2) against ωB97M-V": {"on_each_member's_sign": {"agree": 4, "disagree": 0}, "on_each_pair's_order": {"agree": 0, "disagree": 0, "too_close_to_tell": 6}, "mean_difference": 3.73, "mean_absolute_difference_as_percent_of_the_mean_size": 1.0, "mean_absolute_difference_in_changes_between_members_as_percent_of_their_mean_size": null}, "CCSD(T) against ωB97M-V": {"on_each_member's_sign": {"agree": 4, "disagree": 0}, "on_each_pair's_order": {"agree": 0, "disagree": 0, "too_close_to_tell": 6}, "mean_difference": 4.15, "mean_absolute_difference_as_percent_of_the_mean_size": 1.1, "mean_absolute_difference_in_changes_between_members_as_percent_of_their_mean_size": null}}}, {"quantity": "the length of the bond that breaks, in Å", "methods_and_checks": ["Relaxed in PBE0-D3(BJ), in the DFT code. On 33 measured gas-phase bond lengths, PBE0-D3(BJ) is off by a mean of 0.009 Å (0.5%), and passes the marks that were set beforehand."], "members": [{"member": "Zr(NH2)3(NMe2)", "PBE0-D3(BJ)": 2.029}, {"member": "Zr(NH2)2(NMe2)2", "PBE0-D3(BJ)": 2.043}, {"member": "Zr(NH2)(NMe2)3", "PBE0-D3(BJ)": 2.05}, {"member": "Zr(NMe2)4", "PBE0-D3(BJ)": 2.056}]}]}